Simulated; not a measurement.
{"series": "A molecule breaks one of a surface atom's bonds (the etchant: HF; the surface: Si(100)-(2×1), with one H on each dimer atom; the site: 1; the bond: to *SiH (a dimer bond); the atom's end groups: F; the atom's bonds to the solid: 3; the dopant: P)", "what_changes": "the proton's relay", "about": "These values are gathered from the members' own records, and the series may have further members that aren't given here. A pair of members is compared in the methods that have both. The methods disagree on it if two put it in opposite orders, each by more than any stated margin, and it's otherwise too close to tell if one is within that margin. Signs are counted likewise. A percentage is null where the mean size is within the margin. Agreement between methods doesn't show that they're right.", "quantities": [{"quantity": "the adsorption energy, in eV", "methods_and_checks": ["Plane-wave PAW DFT on slabs in VASP 6.6.1, with no zero-point terms. A learned potential proposed the structures, r²SCAN+rVV10 converged them, and any other method is a single point on those. Where 17 saddles from the same search were set against experiments, mostly for small molecules on silicon and metals, r²SCAN+rVV10's energy from the gas was off by 0.38 eV on average (70% of their mean size), and too low in 16. Against seven measured activation energies of eliminations from silanes, halodisilanes and germanes in the gas, r²SCAN+rVV10 with zero-point terms was off by 0.18 eV on average (8%), and missed our mark on the changes between like reactions (0.28 eV off, or about 100% of their mean size). On those molecules ωB97M-V (7%) and CCSD(T) (5%) met our marks. The highest step of one atom's removal didn't predict the measured activation energies of eight whole etches of Si and SiO₂, and missed our mark. Three of those, all by halogens or their atoms, had a stage for which no path to a stable product was found, and the other five were off by 0.8 eV on average (about 80%). These checks, and any counts of repeated searches, are from calculations in our DFT code, another code. The quickest 26 of 28 steps that were searched afresh in both codes had the same sort of outcome, though in one a search found only a part of the path. Their r²SCAN+rVV10 barriers and other energies differed by a mean 0.018 eV (under 2%), and by at most 0.05 eV but for two reaction energies (0.13 and 0.28 eV), whose searches probably found different products. The other 2 weren't compared. RPBE has no dispersion term, so can put a state that dispersion binds, as it does a large adsorbed molecule, far too high. The methods' agreement is therefore also counted without it."], "members": [{"member": "H₂O", "note": "Its own record lists a doubt.", "r²SCAN+rVV10": -0.94, "HSE06-D3(BJ)": -0.83, "rev-vdW-DF2": -0.87, "RPBE": -0.27}, {"member": "none", "note": "Its own record lists a doubt.", "r²SCAN+rVV10": -0.39, "HSE06-D3(BJ)": -0.33, "rev-vdW-DF2": -0.35, "RPBE": -0.06}], "agreement": {"margin": 0.03, "all methods but RPBE": {"on_each_member's_sign": {"agree": 2, "disagree": 0}, "on_each_pair's_order": {"agree": 1, "disagree": 0}}, "all methods": {"on_each_member's_sign": {"agree": 2, "disagree": 0}, "on_each_pair's_order": {"agree": 1, "disagree": 0}}, "HSE06-D3(BJ) against r²SCAN+rVV10": {"on_each_member's_sign": {"agree": 2, "disagree": 0}, "on_each_pair's_order": {"agree": 1, "disagree": 0}, "mean_difference": 0.085, "mean_absolute_difference_as_percent_of_the_mean_size": 12.8, "mean_absolute_difference_in_changes_between_members_as_percent_of_their_mean_size": 9.1}, "rev-vdW-DF2 against r²SCAN+rVV10": {"on_each_member's_sign": {"agree": 2, "disagree": 0}, "on_each_pair's_order": {"agree": 1, "disagree": 0}, "mean_difference": 0.055, "mean_absolute_difference_as_percent_of_the_mean_size": 8.3, "mean_absolute_difference_in_changes_between_members_as_percent_of_their_mean_size": 5.5}, "RPBE against r²SCAN+rVV10": {"on_each_member's_sign": {"agree": 2, "disagree": 0}, "on_each_pair's_order": {"agree": 1, "disagree": 0}, "mean_difference": 0.5, "mean_absolute_difference_as_percent_of_the_mean_size": 75.2, "mean_absolute_difference_in_changes_between_members_as_percent_of_their_mean_size": 61.8}}}, {"quantity": "the reaction energy, in eV", "methods_and_checks": ["Plane-wave PAW DFT on slabs in VASP 6.6.1, with no zero-point terms. A learned potential proposed the structures, r²SCAN+rVV10 converged them, and any other method is a single point on those. Where 17 saddles from the same search were set against experiments, mostly for small molecules on silicon and metals, r²SCAN+rVV10's energy from the gas was off by 0.38 eV on average (70% of their mean size), and too low in 16. Against seven measured activation energies of eliminations from silanes, halodisilanes and germanes in the gas, r²SCAN+rVV10 with zero-point terms was off by 0.18 eV on average (8%), and missed our mark on the changes between like reactions (0.28 eV off, or about 100% of their mean size). On those molecules ωB97M-V (7%) and CCSD(T) (5%) met our marks. The highest step of one atom's removal didn't predict the measured activation energies of eight whole etches of Si and SiO₂, and missed our mark. Three of those, all by halogens or their atoms, had a stage for which no path to a stable product was found, and the other five were off by 0.8 eV on average (about 80%). These checks, and any counts of repeated searches, are from calculations in our DFT code, another code. The quickest 26 of 28 steps that were searched afresh in both codes had the same sort of outcome, though in one a search found only a part of the path. Their r²SCAN+rVV10 barriers and other energies differed by a mean 0.018 eV (under 2%), and by at most 0.05 eV but for two reaction energies (0.13 and 0.28 eV), whose searches probably found different products. The other 2 weren't compared. RPBE has no dispersion term, so can put a state that dispersion binds, as it does a large adsorbed molecule, far too high. The methods' agreement is therefore also counted without it. A relay comes back unchanged, so it can't change this energy. Any differences here only show which forms of the surface and the product each case's search found."], "members": [{"member": "H₂O", "note": "Its own record lists a doubt.", "r²SCAN+rVV10": -1.42, "HSE06-D3(BJ)": -1.2, "rev-vdW-DF2": -1.25, "RPBE": -0.8}, {"member": "none", "note": "Its own record lists a doubt.", "r²SCAN+rVV10": -1.41, "HSE06-D3(BJ)": -1.2, "rev-vdW-DF2": -1.25, "RPBE": -0.81}], "agreement": {"margin": 0.03, "all methods but RPBE": {"on_each_member's_sign": {"agree": 2, "disagree": 0}, "on_each_pair's_order": {"agree": 0, "disagree": 0, "too_close_to_tell": 1}}, "all methods": {"on_each_member's_sign": {"agree": 2, "disagree": 0}, "on_each_pair's_order": {"agree": 0, "disagree": 0, "too_close_to_tell": 1}}, "HSE06-D3(BJ) against r²SCAN+rVV10": {"on_each_member's_sign": {"agree": 2, "disagree": 0}, "on_each_pair's_order": {"agree": 0, "disagree": 0, "too_close_to_tell": 1}, "mean_difference": 0.215, "mean_absolute_difference_as_percent_of_the_mean_size": 15.2, "mean_absolute_difference_in_changes_between_members_as_percent_of_their_mean_size": null}, "rev-vdW-DF2 against r²SCAN+rVV10": {"on_each_member's_sign": {"agree": 2, "disagree": 0}, "on_each_pair's_order": {"agree": 0, "disagree": 0, "too_close_to_tell": 1}, "mean_difference": 0.165, "mean_absolute_difference_as_percent_of_the_mean_size": 11.7, "mean_absolute_difference_in_changes_between_members_as_percent_of_their_mean_size": null}, "RPBE against r²SCAN+rVV10": {"on_each_member's_sign": {"agree": 2, "disagree": 0}, "on_each_pair's_order": {"agree": 0, "disagree": 0, "too_close_to_tell": 1}, "mean_difference": 0.61, "mean_absolute_difference_as_percent_of_the_mean_size": 43.1, "mean_absolute_difference_in_changes_between_members_as_percent_of_their_mean_size": null}}}]}